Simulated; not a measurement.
{"formula": "Mg2WRh5B2", "space_group": "P4/mbm", "property": "orbital make-up of the electronic states", "method": {"name": "r²SCAN, with Löwdin's projections of the states", "program": "our DFT code", "known_error": "In our tests on 61 crystals, our DFT code and VASP agreed within 0.05 eV on a centre and 1 point on a share nine times in ten, but another choice of orbitals often changes a share by 10 to 60% of itself, and typically moves a centre by 0.1 eV, or by 0.3 for an early metal's d and 0.7 for a metal's p."}, "notes": ["Our DFT code projects the states on free atoms' orbitals, made orthogonal by Löwdin's method, and our own script averages over energy, so counts and shares are approximate.", "A shell's centre is the mean energy of the middle 80% of its filled states, over all its element's atoms, and its marks are the means around their 10% and 90% points. Its count includes its share of the bonds, so a formally empty shell has one too.", "Energies are from the Fermi level, and states are counted down to −12 eV, or −17 for W 5d and B 2p. A shell may have gaps between its marks, so its centre is a mean and needn't be a level. Weight in a distant band can pull a mark far out, and the centre too.", "Densities of states are of both spins, and are converged to about 5%, except beside narrow peaks and in dips. Those at the Fermi level are averaged over about 0.1 eV, so beside a steep edge they take in its tail.", "The rest of the states lies in shells that aren't named, such as most elements' outer s, or in no orbital, as between the atoms. Most metals' empty p shells aren't projected on, so their neighbours' counts and shares take in part of that weight.", "These states are calculated without spin–orbit coupling, which would split W 5d."], "values": {"filled_shells": {"W 5d": {"electrons_per_atom": 4.8, "centre_eV": -3.29, "lower_mark_eV": -5.6, "upper_mark_eV": -0.5}, "Rh 4d": {"electrons_per_atom": 8.3, "centre_eV": -3.41, "lower_mark_eV": -5.9, "upper_mark_eV": -1.5}, "B 2p": {"electrons_per_atom": 2.5, "centre_eV": -4.93, "lower_mark_eV": -6.9, "upper_mark_eV": -1.5}}, "states_at_the_fermi_level_per_eV_per_atom": 0.32, "mean_states_per_eV_per_atom_in_ranges_from_the_fermi_level": {"−1.5 to 0 eV": 0.44, "−0.3 to 0 eV": 0.31, "0 to 0.3 eV": 0.38, "0 to 1.5 eV": 0.51}, "shares_at_the_fermi_level_percent": {"Rh 4d": 55, "W 5d": 27, "B 2p": 7, "the rest": 11}, "states_at_the_fermi_level_per_eV_per_atom_of_its_element": {"W 5d": 0.88, "Rh 4d": 0.35, "B 2p": 0.11}}, "structure": {"cell": {"a": 9.55, "c": 2.882}, "sites": [["Mg", "4g", 0.1775, 0.6775, 0], ["W", "2a", 0, 0, 0], ["Rh", "2c", 0, 0.5, 0.5], ["Rh", "8j", 0.0715, 0.2208, 0.5], ["B", "4g", 0.3793, 0.8793, 0]], "relaxed_in": "r²SCAN", "starting_structure": "a calculated one from the Alexandria database"}, "ground_state": {"method": "r²SCAN", "program": "our DFT code", "energy_above_hull_meV_per_atom": 34, "magnetic_order": "none"}, "notes_on_the_results": {"notes": ["Within 1.5 eV of the Fermi level the density of states, per eV and atom and averaged over about 0.1 eV, is highest (0.95) at the lower end of that range. Within 1.5 eV of the Fermi level it is lowest (0.29) at −0.50 eV."]}, "run_times": {"this_property": ["Our DFT code, r²SCAN single point with density of states (20 atoms, 192 k-points, 1,127-point k-mesh for the density of states): 60 s on 16 vCPUs (Intel Xeon)."]}}